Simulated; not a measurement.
{"formula": "Zr2CuAl5", "space_group": "Pbam", "property": "optical response and colour of a metal", "method": {"name": "r²SCAN", "program": "dft", "known_error": "In our tests on 21 metals, its reflectance near 633 nm missed the measured one by 4 percentage points in the median, but by 19 to 28 in copper, TiN and AuAl₂, and in an earlier test by 38 in VN."}, "notes": ["The spectrum is that of independent particles, without local fields or spin–orbit coupling. The free electrons' damping isn't calculated, but taken as 0.1 eV. The transitions between bands are smeared by 0.1 eV, and their lifetimes, which would smooth peaks and dips, are left out.", "A reflectance is a flat surface's at normal incidence, and the colour is that of its mirror reflection in daylight. They and ε are means over polarisations. The film is free-standing and has that mean ε, and the sunlight is AM1.5G. The sphere is far smaller than the wavelength, and a value for a range is a mean over photon energy.", "The lowest plasmon is taken as the first energy at which ε₁ rises through zero with an ε₂ under 2, or under 5 if that zero is sharp. The strongest peak of energy loss can lie far higher. Over 8 eV ε₁ often grazes zero, so the plasmon can be many eV wide, and another zero could have counted. Its energy hasn't been tested against measurement."], "structure": {"cell": {"a": 5.721, "b": 11.412, "c": 4.058}, "sites": [["Zr", "4g", 0.2358, 0.3705, 0], ["Cu", "2b", 0, 0, 0.5], ["Al", "2d", 0, 0.5, 0.5], ["Al", "4g", 0.2323, 0.1181, 0], ["Al", "4h", 0.0062, 0.7568, 0.5]], "relaxed_in": "r²SCAN", "starting_structure": "a calculated one from the Alexandria database"}, "values": {"unscreened_plasma_energy_of_free_electrons_eV": 4.77, "least_unscreened_plasma_energy_over_polarisations_eV": 4.7, "polarisation_of_plasmon_and_onset": "none, as they are those of the mean ε", "lowest_plasmon_eV": 16.53, "interband_onset_eV": null, "reflectance_percent": {"450 nm": 52, "550 nm": 52, "633 nm": 49, "650 nm": 49}, "permittivity_at_633_nm": {"ε1": 7.7, "ε2": 19}, "interband_ε2": {"0.5 eV": 39, "0.75 eV": 21, "1 eV": 16, "1.25 eV": 17, "1.5 eV": 18, "2 eV": 19, "3 eV": 16, "5 eV": 13}, "colour_CIELAB": {"L*": 77, "a*": -2, "b*": -1, "C*": 2}, "sunlight_absorbed_by_an_opaque_piece_percent": 46, "daylight_through_a_10_nm_film_percent": 21, "width_of_hyperbolic_range_eV": 0.0, "absorption_of_a_small_sphere_in_water_um2_per_um3": {"400 to 700 nm": 12, "700 to 1350 nm": 6.6}, "mean_interband_ε2_from_800_to_2500_nm": 20}, "ground_state": {"method": "r²SCAN", "program": "dft", "energy_above_hull_meV_per_atom": 1, "magnetic_order": "none"}, "notes_on_the_results": {"notes": ["The free electrons' plasma energy is 4.77 eV (4.7 along a, 4.7 along b and 4.9 along c). The mean ε₁ first rises through zero at 1.12 eV, but with an ε₂ of 18 that is too damped to count as a plasmon. The lowest zero that is sharp, or has little loss, is the plasmon at 16.53 eV.", "Up to 8 eV, the mean ε₂ of the transitions between bands has a local peak of 22 at 2.2 eV. It is already over 1 at 0.3 eV, the lowest energy that is looked at, so no onset is given. A clear window, in which it stays under 1 just above the plasmon, is looked for only where the plasmon lies under 5 eV.", "The absorption of a small sphere of it in water has no strong, clear peak between 0.5 and 5 eV, but rises to 40 μm² per μm³ by 5 eV. The sphere's plasmon needs ε₁ near −3.5 and a small ε₂.", "From 4.04 eV to 4.83 eV, ε₁ is negative for one polarisation and positive for another, and that is the widest of several such stretches. But to count as hyperbolic it has to be larger in size than ε₂ in both, and no such range is 0.05 eV wide. Within that stretch it comes nearest at 4.36 eV, where ε is 0.48 + 13i along a, 1.1 + 14i along b and −0.59 + 12i along c."]}, "run_times": {"this_property": ["r²SCAN single point with independent-particle optics (16 atoms, 216 k-points, 99 empty bands): 38 min on 4 vCPUs (AMD EPYC)."]}}